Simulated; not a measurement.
{"formula": "C11H11ClN2O", "space_group": "P2_1", "property": "refractive index and optical absorption", "method": {"name": "r²SCAN+rVV10 by independent particles, moved to HSE06's gap, without excitons, local fields, phonons or spin–orbit coupling", "program": "dft", "known_error": "In our tests on three crystals of molecules or rare-gas atoms the refractive index was 6 to 9% too high, partly because their relaxed cells are denser than the measured ones."}, "notes": ["Local fields, which are strong in a molecule or a molecular ion, would lower the index most along its bonds, and can halve the birefringence, though they hardly changed a carbonate's.", "The onsets rest on HSE06's gap, which is too narrow in such crystals, and leave out excitons, which lower a real edge and so take back much of that error, or reverse it. In our two tests, that gap lay 0.3 and 0.4 eV above the measured edge of absorption.", "Coordinates of k are in the reciprocal axes of the conventional cell.", "The remaining notes are on the crystal's structure and ground state.", "In a crystal of molecules, the gap in r²SCAN+rVV10 was typically 35 to 45% narrower than by G₀W₀ in our tests."], "values": {"refractive_index_at_long_wavelengths": 1.83, "electronic_permittivity": 3.34, "refractive_index_at_589_nm": 1.9, "refractive_index_at_589_nm_by_polarisation": {"along b": 1.59, "at 39° from a": 1.87, "at 33° from c": 2.2}, "birefringence_at_long_wavelengths": 0.49, "birefringence_at_589_nm": 0.61, "abbe_number": 13, "onset_of_direct_absorption_at_1_per_μm_eV": 3.61, "onset_above_band_gap_eV": 0.0, "onset_of_direct_absorption_at_10_per_μm_eV": 3.62, "direct_absorption_at_589_nm_per_μm": 0, "efficiency_of_an_ideal_solar_cell_0.5_μm_thick_by_direct_absorption_percent": 0.8}, "structure": {"cell": {"a": 6.5, "b": 6.692, "c": 11.423, "beta": 96.3}, "sites": [["C", "2a", 0.0527, 0, 0.0051], ["C", "2a", 0.1136, 0.0103, 0.8926], ["C", "2a", 0.1714, 0.6023, 0.5408], ["C", "2a", 0.1872, 0.0692, 0.0991], ["C", "2a", 0.3065, 0.0877, 0.8726], ["C", "2a", 0.3602, 0.09, 0.7485], ["C", "2a", 0.3796, 0.1482, 0.0826], ["C", "2a", 0.3758, 0.612, 0.3882], ["C", "2a", 0.3999, 0.5992, 0.592], ["C", "2a", 0.4382, 0.1565, 0.9693], ["C", "2a", 0.4333, 0.6143, 0.273], ["H", "2a", 0.0121, 0.9549, 0.8182], ["H", "2a", 0.0968, 0.4395, 0.9798], ["H", "2a", 0.0537, 0.6303, 0.3588], ["H", "2a", 0.0853, 0.7174, 0.5822], ["H", "2a", 0.0969, 0.457, 0.5501], ["H", "2a", 0.3118, 0.6376, 0.202], ["H", "2a", 0.3422, 0.0687, 0.5201], ["H", "2a", 0.4359, 0.4767, 0.6538], ["H", "2a", 0.4455, 0.7406, 0.6351], ["H", "2a", 0.4121, 0.7201, 0.0425], ["H", "2a", 0.4811, 0.204, 0.1568], ["O", "2a", 0.2134, 0.0642, 0.667], ["N", "2a", 0.184, 0.6485, 0.4168], ["N", "2a", 0.5036, 0.5732, 0.486], ["Cl", "2a", 0.11, 0.0573, 0.2396]], "relaxed_in": "r²SCAN+rVV10", "starting_structure": "a measured one from the Crystallography Open Database"}, "ground_state": {"method": "r²SCAN+rVV10", "program": "dft", "energy_above_hull_meV_per_atom": 230, "magnetic_order": "none"}, "notes_on_the_results": {"notes": ["Every transition is moved up by 0.75 eV, which makes the least direct gap 3.61 eV, as in HSE06. That is also its band gap.", "The transition across r²SCAN+rVV10's least direct gap, at the zone-boundary point k = (0.5, 0, 0), is allowed: its Kane energy 2|p|²/m is 1.03 eV, as a mean over polarisations.", "The polarisations' onsets lie close together: their spread, from where one reaches 1 per μm to where all do, is 0.06 eV.", "Up to 11 eV, the mean ε₂, smoothed by 0.1 eV, has 7 peaks, of which the lowest in energy and the most prominent are 5.5 at 3.8 eV, 4.1 at 5.0 eV, 2.9 at 5.6 eV and 2.8 at 6.1 eV.", "The remaining notes are on the crystal's structure and ground state.", "Its volume ends 7% smaller than in the measured structure from which it began. The calculation leaves out thermal and zero-point expansion."]}, "run_times": {"this_property": ["HSE06 single point with band energies (52 atoms, 24 k-points, bands at 5 k-points): 52 s on 32 vCPUs (Intel Xeon).", "r²SCAN+rVV10 single point with independent-particle optics (52 atoms, 36 k-points, 18-point k-mesh for the optics, 200 bands, k·p interpolation between the k-points): 37 s on 16 vCPUs (AMD EPYC).", "r²SCAN+rVV10 single point with independent-particle optics (52 atoms, 36 k-points, 1 k-point for the optics, 72 empty bands): 1.8 min on 16 vCPUs (Intel Xeon).", "Together these used 66 vCPU-minutes."]}}